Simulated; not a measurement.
{"formula": "Ba2Nb2O7", "space_group": "Cmc2_1", "property": "point defect", "of": {"defect": "O vacancy", "site": ["O", "4a", 0, 0.2968, 0.2116]}, "method": {"name": "r²SCAN supercell at one k-point, searched from several starting structures in PBEsol, relaxed in VASP, given its energies by single points in our DFT code, corrected for its size, and set against HSE06's band edges", "program": "VASP 6.6.1 for the supercells' structures, with our DFT code for their energies, our DFT code for the band edges and the permittivity, our DFT code for the search for higher spins, and pydefect 0.10.1 for the correction", "known_error": "Seven anion vacancies' levels were 0.6 eV from measured ones on average; formation energies were 0.5 eV off for Schottky and Frenkel pairs, nearly all in halides, and a like calculation of neutral oxygen vacancies was 0.8 eV off. All those tests but the oxygen vacancies' had VASP's energies for the supercells, and not our DFT code's. For those energies the cells weren't relaxed again in our DFT code, which would usually change the energies only slightly. A capture's relaxation and emission peak are more sensitive to that."}, "notes": ["The remaining notes are on the crystal's structure and ground state.", "In a wide-gap oxide of Ti, V, Nb, Ta, Mo or W, the gap in r²SCAN is typically 0 to 15% below the measured edge of absorption, by our tests."], "caution": "Some of these results are doubtful; see the notes after them.", "values": {"host_band_gap_eV": 4.26, "stable_charges": [2, 1, 0], "further_charges_may_be_stable": true, "transition_levels": [{"charges": "+2/+1", "above_valence_band_eV": 3.68, "below_conduction_band_eV": 0.58, "kind": "electron localised at the defect"}, {"charges": "+1/0", "above_valence_band_eV": null, "below_conduction_band_eV": null}], "formation_energy_with_fermi_level_at_valence_band_top_eV": {"+2": -5.98, "+1": -2.3, "0": 1.93}, "formation_energy_with_fermi_level_in_mid_gap_eV": -1.72, "growth_for_these_energies": {"favours_the_defect": "most", "chemical_potentials_from_elements_at_0_K_eV": {"O": -3.8}, "in_equilibrium_with": ["the phases into which the crystal would decompose, in its place", "solid BaNb₂O₆ from the Materials Project", "solid Ba₅Nb₄O₁₅ from the Materials Project", "solid Ba₉Nb₁₀O₃₀ from the Materials Project"]}, "opposite_growth": {"chemical_potentials_from_elements_at_0_K_eV": {"O": -1.1}, "in_equilibrium_with": ["the phases into which the crystal would decompose, in its place", "O₂ gas at 1000 K and 1 bar"], "adds_to_formation_energy_eV": 2.7}, "unpaired_electrons": {"+2": 0, "+1": 1, "0": 2}, "capture_of_a_carrier": {"charge_before": 1, "captures": "hole", "zero_phonon_line_eV": 3.68, "relaxation_energy_eV": 0.76, "mean_phonon_energy_meV": 80, "huang_rhys_factor": 9.6, "classical_barrier_to_nonradiative_capture_eV": 2.77, "emission_peak_if_radiative_eV": 2.91, "emission_width_at_300_K_eV": 0.61}}, "structure": {"cell": {"a": 4.018, "b": 27.277, "c": 6.019}, "sites": [["Ba", "4a", 0, 0.0514, 0], ["Ba", "4a", 0, 0.2008, 0.4276], ["Nb", "4a", 0, 0.3364, 0.451], ["Nb", "4a", 0, 0.4389, 0.9934], ["O", "4a", 0, 0.0531, 0.5242], ["O", "4a", 0, 0.1527, 0.9833], ["O", "4a", 0, 0.2873, 0.6632], ["O", "4a", 0, 0.2968, 0.2116], ["O", "4a", 0, 0.3906, 0.7828], ["O", "4a", 0, 0.403, 0.2788], ["O", "4a", 0, 0.4941, 0.7899]], "relaxed_in": "r²SCAN", "starting_structure": "a guess, made by putting other elements into another crystal's structure, and relaxing or resizing it with learned potentials"}, "ground_state": {"method": "r²SCAN", "program": "our DFT code", "energy_above_hull_meV_per_atom": 10, "magnetic_order": "none"}, "notes_on_the_results": {"notes": ["Charges from +2 to 0 were calculated, in a supercell of 88 atoms whose images lie 10.0 Å apart. There, at one mean-value k-point, away from Γ, VASP relaxed seven defect structures with PBEsol, and then, with r²SCAN, the best at each charge that the defect held. A relaxation stops, often at its first step in the second functional, once it is predicted to gain under 4 meV more in the first or 8 meV in the second, and that gain is counted. One that runs out of steps may have up to 50 meV left. The size correction (after Kumagai and Oba) uses a static permittivity of 25 to 195 by axis. Of three sites it is on the one that is lowest at a charge of +2, by 0.05 and 0.98 eV in PBEsol. Its other charges were started only there, and on another site its levels may differ. Of the seven sites that O has, only three were calculated.", "Aligned by the mean electrostatic potential, HSE06's valence-band top lies 0.73 eV below r²SCAN's, and its conduction-band bottom 0.30 eV above r²SCAN's, whose gap is 3.23 eV with the supercell's settings. Unless it is said below, a deep level stays put while those edges move, so its depth changes by that edge's shift.", "The formation energies and levels are from single points in our DFT code with r²SCAN, at the same k-point, on the structures that VASP relaxed: the perfect cell's and the defect's at charges of +2, +1 and 0, and also as the trapped electron distorts it. The elements' energies are our DFT code's too, as the chemical potentials are. The structures, the spins, the orbitals that decide which states count and the relaxation that follows a capture are VASP's. So are r²SCAN's own gap and band edges above, and the energy by which the perfect crystal traps a carrier, which therefore compares only roughly with the energies here.", "At the level (+2/+1) the electron is localised on a single Nb (one with 6 O neighbours). Its energy is taken from the orbital that it fills, in the distorted cell with that orbital empty, since r²SCAN would spread it out, and moves with the conduction-band bottom from r²SCAN to HSE06. The level (+1/0) isn't settled, since if the localised electron comes out too deep, it comes out too near the conduction band. The crossing (+2/0) doesn't depend on that, and lies 3.95 eV above the valence-band top. It isn't clear whether one of its orbitals shifts with a band edge from r²SCAN to HSE06, which leaves its acceptor level unsettled.", "At a charge of +2, its nearest Nb (at first 1.80 Å away) moves about 0.5 Å outwards. At a charge of 0, with two unpaired electrons and 62% of the atoms' spin on two Nb, its nearest Nb (at first 1.80 Å away) moves about 0.4 Å outwards. At a charge of +1 the defect has the localised electron. 58% of its orbital is on one Nb, with 9% on another Nb nearby. The first Nb's 6 bonds to O, of 1.97 to 2.17 Å, change by between −0.03 and +0.17 Å.", "These energies put the crystal 10 meV per atom above its competing phases of other formulas, which is within the functional's error, so it is taken as level with them, which narrows the chemical potentials' range or fixes them.", "Where a closed shell's last filled and first empty orbitals lay close in energy and were at least partly localised, our DFT code relaxed it in r²SCAN both without spin and as a triplet. For the charge of 0, where they lay 0.52 eV apart, the triplet was then relaxed in VASP too, and there it lies 0.47 eV lower than the closed shell, and so takes its place. No state with opposed spins and no net moment was sought.", "At a charge of +1 the defect can capture a hole from the valence-band top, which frees 3.68 eV. The atoms then move, by 1.8 amu^½ Å in mass-weighted distance, and give 0.76 eV to phonons, so the emission peaks at 2.91 eV. Of that relaxation, 0.36 eV is the correction for the cell's size, mostly for the ions' polarisation beyond it. The motion and its forces are only those within the cell. By the forces that set off that motion, the phonons' mean energy is 80 meV, and so the Huang–Rhys factor is 9.6. That makes the band 0.58 eV wide at half its height in the cold, and 0.61 eV at 300 K. The two states' parabolas cross 2.8 eV up, which is the classical barrier to capture without light. Any error in HSE06's gap passes into these energies. Stiff modes rule the phonons' mean energy, so the Huang–Rhys factor is a lower bound. The hole is taken from its band's edge, though by this method it first traps itself in this crystal, by 0.69 eV, which would lower the zero-phonon line by as much. In our tests in GaN, this method's emission peaks were 0.15 to 0.9 eV too low.", "No run was made at a negative charge, since the search stops where PBEsol shows no level of the defect's own for more electrons, so such a state isn't ruled out.", "A separate search, for the crystal's doping limits, found this defect lower, with a formation energy at the valence-band top of −6.68 eV at a charge of +3 (for a charged state, that is VASP's energy plus the two codes' difference in this study), though perhaps on another site. So a stable charge or a level may be missing or wrong here. By this method an electron also traps itself in the perfect crystal, by 0.32 eV, so no more than the rest of its depth binds it to the defect.", "These numbers aren't settled, and are only for information. Counted from the valence-band top, the runs put the level (+1/0) at 4.23 eV.", "O₂ is taken as no richer than at 1000 K and 1 bar, and all else is at 0 K. With the Fermi level less than 2.99 eV above the valence-band top its energy is below zero, so it would form until it had pushed the Fermi level back.", "The charge +1 is stable by only 0.28 eV, which is within this method's error, so it may not be stable at all. Each charge's spin was chosen at a k-point that splits degenerate levels, and in PBEsol unless another came close there or a triplet was run as above, so a higher one may be the true one. In such a compound of Nb, HSE06's gap may be too wide as well as too narrow, and the levels' depths err with it. The edges' error also passes into the formation energies of charged states, and of those with a shallow or localised carrier."]}, "run_times": {"this_property": ["Our DFT code, r²SCAN single point (22 atoms, 40 k-points): 19 s on 4 vCPUs (AMD EPYC).", "Our DFT code, HSE06 single point (22 atoms, 36 k-points): 82 s on 16 vCPUs (AMD EPYC).", "Our DFT code, r²SCAN single point with band energies (22 atoms, 100 k-points, bands at 4 k-points): 35 s on 4 vCPUs (AMD EPYC).", "Our DFT code, r²SCAN DFPT Γ-point phonons, permittivity and Born charges with their ground state (22 atoms, 40 k-points, further k-points of its own for the field's response): 1.8 min on 16 vCPUs (AMD EPYC).", "Our DFT code, r²SCAN DFPT Γ-point phonons with their ground state (22 atoms, 120 k-points): 3.3 min on 16 vCPUs (AMD EPYC).", "pydefect, finite-size charge corrections, 12 runs: 2 to 13 s each on 4 vCPUs, summing to 48 s.", "Our DFT code, r²SCAN relaxation of a supercell's atoms, to compare its spins, 2 runs (87 atoms, 1 k-point): 3.8 min (6 steps) and 21 min (spin-polarised, 19 steps) on 4 vCPUs (Intel Xeon).", "Our DFT code, r²SCAN single point, 5 runs (1 k-point): from 23 s (88 atoms) to 3.1 min (87 atoms, spin-polarised, charged cell) on 4 vCPUs (Intel Xeon), summing to 7.5 min.", "Our DFT code, r²SCAN single point with band energies (22 atoms, 100 k-points, bands at 14 k-points): 78 s on 4 vCPUs (Intel Xeon).", "Its runs, timed or not, include those on the perfect crystal, and any on an element, but not those behind its hull of competing phases."]}}